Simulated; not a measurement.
{"formula": "AuScOSe", "space_group": "P222_1", "property": "electric field gradients and quadrupole couplings", "method": {"name": "r²SCAN", "program": "dft", "known_error": "These runs use's own PAW data, which differ from the ground state's."}, "notes": ["The gradients are for atoms at rest. Vzz is the tensor's principal value of largest size. A coupling is the size of eQVzz/h, for the isotope's tabulated quadrupole moment Q (Stone, IAEA, INDC(NDS)-0833, 2021). A site's number counts its element's sites in the structure's order.", "Spin–orbit coupling is left out, which can move the gradients at and beside Au. In our tests it moved some heavy elements' by next to nothing, and Bi's in Bi₂Se₃ by over half.", "The remaining notes are on the crystal's structure and ground state.", "In our tests on compounds of Rh, Ir, Pd, Pt or Au with oxygen or a halogen, the gap in r²SCAN was typically 30 to 50% narrower than HSE06's, which may itself be too wide."], "caution": "Some of these results are doubtful; see the notes after them.", "values": {"sites": {"Au1": {"Vzz_1e21_V_per_m2": -39.9, "asymmetry": 0.05, "Vzz_axis": "towards a neighbouring Se", "isotope": "197Au", "quadrupole_coupling_size_MHz": 528, "highest_NQR_line_MHz": 264}, "Au2": {"Vzz_1e21_V_per_m2": -59.9, "asymmetry": 0.03, "Vzz_axis": "towards a neighbouring Se", "isotope": "197Au", "quadrupole_coupling_size_MHz": 793, "highest_NQR_line_MHz": 396}, "Sc1": {"Vzz_1e21_V_per_m2": -3.95, "asymmetry": 0.99, "isotope": "45Sc", "quadrupole_coupling_size_MHz": 21.0, "highest_NQR_line_MHz": 4.03}, "Sc2": {"Vzz_1e21_V_per_m2": -3.37, "asymmetry": 0.95, "isotope": "45Sc", "quadrupole_coupling_size_MHz": 17.9, "highest_NQR_line_MHz": 3.47}, "O1": {"Vzz_1e21_V_per_m2": -1.29, "asymmetry": 0.02, "isotope": "17O", "quadrupole_coupling_size_MHz": 0.797, "highest_NQR_line_MHz": 0.239}, "O2": {"Vzz_1e21_V_per_m2": 0.25, "asymmetry": 0.54, "isotope": "17O", "quadrupole_coupling_size_MHz": 0.154, "highest_NQR_line_MHz": 0.044}, "Se": {"Vzz_1e21_V_per_m2": -18.1, "asymmetry": 0.4}}}, "structure": {"cell": {"a": 5.471, "b": 10.608, "c": 5.463}, "sites": [["Au", "2a", 0.333, 0, 0], ["Au", "2c", 0, 0.2347, 0.25], ["Sc", "2c", 0, 0.5842, 0.25], ["Sc", "2d", 0.5, 0.4145, 0.25], ["O", "2b", 0.2469, 0.5, 0], ["O", "2b", 0.7471, 0.5, 0], ["Se", "4e", 0.3123, 0.2266, 0.9472]], "relaxed_in": "r²SCAN", "starting_structure": "a calculated one from the Open Quantum Materials Database"}, "ground_state": {"method": "r²SCAN", "program": "dft", "energy_above_hull_meV_per_atom": 104, "magnetic_order": "none"}, "notes_on_the_results": {"notes": ["By Löwdin's projections in the DFT code, Au1's d orbitals hold 9.74 electrons, and dxy + dx²−y² − (dxz + dyz)/2 − dz² is +0.21, with z along the axis of Vzz; Au2's d orbitals hold 9.67 electrons, and dxy + dx²−y² − (dxz + dyz)/2 − dz² is +0.21, with z along the axis of Vzz. These counts move charge from anions to cations, so they compare only between sites with like neighbours, and to about 0.03 electron. A positive imbalance makes Vzz more positive, but uneven p orbitals, which aren't counted, often outweigh it.", "The gradient at Au1 and Au2 is less sure than the known error says. Those of linear gold(I) were 11 to 38% too small, and those of square-planar gold(III) up to 1.9 mm/s off, most of all where the measured one is near zero.", "Where the asymmetry is near 1, Vzz's sign and axis say little.", "The remaining notes are on the crystal's structure and ground state.", "The crystal's relaxation began in space group P2_1 with 16 atoms in the primitive cell, and ended within 0.03 Å of the higher symmetry of space group P222_1."]}, "run_times": {"this_property": ["r²SCAN single point with electric field gradients (16 atoms, 140 k-points): 48 s on 4 vCPUs (Intel Xeon).", "r²SCAN single point (16 atoms, 140 k-points): 22 s on 16 vCPUs (AMD EPYC).", "Together these used 9.1 vCPU-minutes."]}}